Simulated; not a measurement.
{"series": "Hyperfine couplings: single H atoms in oxygen vacancies in amorphous In–Ga–Zn oxides with Ga:Zn = 1:2", "what_changes": "In's share of the cations, and the rate of cooling where the members' names differ in it", "about": "These values are gathered from the members' own records, and the series may have further members that aren't given here. A pair of members is compared in the methods that have both. The methods disagree on it if two put it in opposite orders, each by more than any stated margin, and it's otherwise too close to tell if one is within that margin. Signs are counted likewise. A percentage is null where the mean size is within the margin. Agreement between methods doesn't show that they're right.", "quantities": [{"quantity": "the mean over a film of the standard deviation of the whole ESR pattern at charge 0 (with one electron trapped on metals), in mT", "methods_and_checks": ["Plane-wave PAW DFT in VASP 6.6.1, with the potentials In_d, Ga_d_GW, Zn, O and H, at 450 eV, in a periodic amorphous cell of about 72 metal atoms, made self-consistent at the one k-point (¼, ¼, ¼). Each run begins with a rough one in PBEsol, which in a charged cell gives a BRMIX warning, as it starts from neutral atoms. Every run is a single point at a structure that r²SCAN relaxed in our DFT code, in a cell that a learned potential had quenched. A defect's structure is a minimum from a search about one site. It needn't be the lowest there, nor its charge the stable one. The cell has one defect for about 100 O, and a uniform background cancels any charge. Its O are matched to the perfect film's by the least movement, which also names any vacant site, and a distance from the defect is from the nearest of that site and its H. r²SCAN and LAK are meta-GGAs, and HSE06 is a screened hybrid. A hyperfine coupling, as ESR or ENDOR sees it, is between the cell's one unpaired electron and a nucleus, with the atoms at rest, scalar relativity and no spin–orbit coupling. It has an isotropic (Fermi contact) part and a dipolar one, and its principal values include both. The core's polarisation is included for O, and left out for the metals. The nuclear g-factors are 5.586 for ¹H, −0.758 for ¹⁷O, 1.231 for ¹¹⁵In, 1.344 for ⁶⁹Ga and 0.350 for ⁶⁷Zn, from PySCF's table. An atom's spin is that within its own sphere, so the atoms' spins add up to less than one, and H's small sphere holds only about 37% of a neutral H atom's. The spread is the share of the atoms over which the spin lies, by the participation ratio of their spins' sizes. The pattern's standard deviation is that in field of all the ESR lines together, resolved splittings included, from the couplings of all the cell's In, Ga and H, taken as those isotopes, over all directions, at a g of 2 and in a much greater field. It isn't one line's width, and where one nucleus gives most of it, ESR may see separate lines. In, Ga and Zn count as bonded to O within 2.65, 2.35 and 2.5 Å, and to H within 2.45, 2.2 and 2.25, and H to O within 1.3. Such a form is almost never the stable one, and many sites have none. Of about 2,100, 99% lay over the mean of the two neighbouring charges in HSE06, and a neutral H atom by 1.7 to 3.2 eV. In eight small radicals in r²SCAN, each element's largest principal values were on average within 3% of those of PySCF with all electrons. In another, whose spin lies in a p orbital of O, r²SCAN's isotropic part there was 50% too large, and HSE06's 4%. At a Zn with spin in its d shell, the core's term that is left out can exceed the isotropic coupling. In six defects' cells in r²SCAN, four k-points moved the largest isotropic coupling by at most 3%, though in three the gap closed, so a larger cell, which wasn't tried, might not hold the electron so. LAK's and HSE06's values are at r²SCAN's structure, and would differ at their own. No second code has repeated a film. Against the largest principal values at ten nuclei, of interstitial Zn in ZnSe, H in CaF₂, muonium in MgO and the radicals ZnH, GaO and InO, HSE06's median miss was 5%, with eight within 30%, which passes our bars of 15% and three quarters. r²SCAN's was 5%, and LAK's 6%. But the only Ga and In among them, in GaO and InO, were 46 and 68% too small in HSE06, 30 and 44% in r²SCAN, and 10 and 12% in LAK. We found no measured coupling of a vacancy, or in a film. Sites with no such form, which can be most of them, give no value. Two sites that lead to one form count once, and a quantity is over those that have it in all its methods. The methods share their atoms, so they can agree on a difference that is only the sample's scatter."], "members": [{"member": "In:Ga:Zn = 0:1:2, cooled at 30 K/ps", "note": "Over 24 values, with a standard error of about 9.6. In 10, the form is shallow in r²SCAN, and may ionise in a larger cell. In 10, the form lies over another that a wider search found at its site. In 1, the form relaxes to another structure in HSE06.", "r²SCAN": 60.8, "LAK": 63.7, "HSE06": 63.8}, {"member": "In:Ga:Zn = 1:3:6, cooled at 10 K/ps", "note": "Over 28 values, with a standard error of about 35.6. In 13, the form is shallow in r²SCAN, and may ionise in a larger cell. In 8, the form lies over another that a wider search found at its site.", "r²SCAN": 130.0, "LAK": 135.2, "HSE06": 140.9}, {"member": "In:Ga:Zn = 1:1:2, cooled at 30 K/ps", "note": "Over 22 values, with a standard error of about 45.2. In 6, the form lies over another that a wider search found at its site. In 11, the form is shallow in r²SCAN, and may ionise in a larger cell. In 4, the form is a separate and much higher structure.", "r²SCAN": 276.7, "LAK": 286.4, "HSE06": 297.5}, {"member": "In:Ga:Zn = 2:1:2, cooled at 10 K/ps", "note": "Over 12 values, with a standard error of about 66.9. In 6, the form is shallow in r²SCAN, and may ionise in a larger cell. In 2, the form is a separate and much higher structure. In 3, the form lies over another that a wider search found at its site.", "r²SCAN": 335.5, "LAK": 349.8, "HSE06": 355.7}, {"member": "In:Ga:Zn = 3:1:2, cooled at 10 K/ps", "note": "Over 7 values, with a standard error of about 119.9. In 5, the form is shallow in r²SCAN, and may ionise in a larger cell. In 2, the form lies over another that a wider search found at its site.", "r²SCAN": 369.2, "LAK": 393.3, "HSE06": 400.5}], "agreement": {"margin": 169.6, "all methods": {"on_each_member's_sign": {"agree": 3, "disagree": 0, "too_close_to_tell": 2}, "on_each_pair's_order": {"agree": 5, "disagree": 0, "too_close_to_tell": 5}}, "LAK against r²SCAN": {"on_each_member's_sign": {"agree": 3, "disagree": 0, "too_close_to_tell": 2}, "on_each_pair's_order": {"agree": 5, "disagree": 0, "too_close_to_tell": 5}, "mean_difference": 11.2, "mean_absolute_difference_as_percent_of_the_mean_size": 4.8, "mean_absolute_difference_in_changes_between_members_as_percent_of_their_mean_size": null}, "HSE06 against r²SCAN": {"on_each_member's_sign": {"agree": 3, "disagree": 0, "too_close_to_tell": 2}, "on_each_pair's_order": {"agree": 5, "disagree": 0, "too_close_to_tell": 5}, "mean_difference": 17.2, "mean_absolute_difference_as_percent_of_the_mean_size": 7.4, "mean_absolute_difference_in_changes_between_members_as_percent_of_their_mean_size": null}}}, {"quantity": "the mean over a film of ¹H's isotropic coupling at an H that isn't a hydroxyl's at charge 0 (with one electron trapped on metals), in MHz", "methods_and_checks": ["Plane-wave PAW DFT in VASP 6.6.1, with the potentials In_d, Ga_d_GW, Zn, O and H, at 450 eV, in a periodic amorphous cell of about 72 metal atoms, made self-consistent at the one k-point (¼, ¼, ¼). Each run begins with a rough one in PBEsol, which in a charged cell gives a BRMIX warning, as it starts from neutral atoms. Every run is a single point at a structure that r²SCAN relaxed in our DFT code, in a cell that a learned potential had quenched. A defect's structure is a minimum from a search about one site. It needn't be the lowest there, nor its charge the stable one. The cell has one defect for about 100 O, and a uniform background cancels any charge. Its O are matched to the perfect film's by the least movement, which also names any vacant site, and a distance from the defect is from the nearest of that site and its H. r²SCAN and LAK are meta-GGAs, and HSE06 is a screened hybrid. A hyperfine coupling, as ESR or ENDOR sees it, is between the cell's one unpaired electron and a nucleus, with the atoms at rest, scalar relativity and no spin–orbit coupling. It has an isotropic (Fermi contact) part and a dipolar one, and its principal values include both. The core's polarisation is included for O, and left out for the metals. The nuclear g-factors are 5.586 for ¹H, −0.758 for ¹⁷O, 1.231 for ¹¹⁵In, 1.344 for ⁶⁹Ga and 0.350 for ⁶⁷Zn, from PySCF's table. An atom's spin is that within its own sphere, so the atoms' spins add up to less than one, and H's small sphere holds only about 37% of a neutral H atom's. The spread is the share of the atoms over which the spin lies, by the participation ratio of their spins' sizes. The pattern's standard deviation is that in field of all the ESR lines together, resolved splittings included, from the couplings of all the cell's In, Ga and H, taken as those isotopes, over all directions, at a g of 2 and in a much greater field. It isn't one line's width, and where one nucleus gives most of it, ESR may see separate lines. In, Ga and Zn count as bonded to O within 2.65, 2.35 and 2.5 Å, and to H within 2.45, 2.2 and 2.25, and H to O within 1.3. Such a form is almost never the stable one, and many sites have none. Of about 2,100, 99% lay over the mean of the two neighbouring charges in HSE06, and a neutral H atom by 1.7 to 3.2 eV. In eight small radicals in r²SCAN, each element's largest principal values were on average within 3% of those of PySCF with all electrons. In another, whose spin lies in a p orbital of O, r²SCAN's isotropic part there was 50% too large, and HSE06's 4%. At a Zn with spin in its d shell, the core's term that is left out can exceed the isotropic coupling. In six defects' cells in r²SCAN, four k-points moved the largest isotropic coupling by at most 3%, though in three the gap closed, so a larger cell, which wasn't tried, might not hold the electron so. LAK's and HSE06's values are at r²SCAN's structure, and would differ at their own. No second code has repeated a film. Against the largest principal values at ten nuclei, of interstitial Zn in ZnSe, H in CaF₂, muonium in MgO and the radicals ZnH, GaO and InO, HSE06's median miss was 5%, with eight within 30%, which passes our bars of 15% and three quarters. r²SCAN's was 5%, and LAK's 6%. But the only Ga and In among them, in GaO and InO, were 46 and 68% too small in HSE06, 30 and 44% in r²SCAN, and 10 and 12% in LAK. We found no measured coupling of a vacancy, or in a film. Sites with no such form, which can be most of them, give no value. Two sites that lead to one form count once, and a quantity is over those that have it in all its methods. The methods share their atoms, so they can agree on a difference that is only the sample's scatter."], "members": [{"member": "In:Ga:Zn = 0:1:2, cooled at 30 K/ps", "note": "Over 24 values, with a standard error of about 14. In 10, the form is shallow in r²SCAN, and may ionise in a larger cell. In 10, the form lies over another that a wider search found at its site. In 1, the form relaxes to another structure in HSE06.", "r²SCAN": 59.0, "LAK": 56.0, "HSE06": 53.0}, {"member": "In:Ga:Zn = 1:3:6, cooled at 10 K/ps", "note": "Over 28 values, with a standard error of about 12. In 13, the form is shallow in r²SCAN, and may ionise in a larger cell. In 8, the form lies over another that a wider search found at its site.", "r²SCAN": 59.0, "LAK": 54.0, "HSE06": 53.0}, {"member": "In:Ga:Zn = 1:1:2, cooled at 30 K/ps", "note": "Over 22 values, with a standard error of about 11. In 6, the form lies over another that a wider search found at its site. In 11, the form is shallow in r²SCAN, and may ionise in a larger cell. In 4, the form is a separate and much higher structure.", "r²SCAN": 44.0, "LAK": 39.0, "HSE06": 38.0}, {"member": "In:Ga:Zn = 2:1:2, cooled at 10 K/ps", "note": "Over 12 values, with a standard error of about 11. In 6, the form is shallow in r²SCAN, and may ionise in a larger cell. In 2, the form is a separate and much higher structure. In 3, the form lies over another that a wider search found at its site.", "r²SCAN": 51.0, "LAK": 49.0, "HSE06": 45.0}, {"member": "In:Ga:Zn = 3:1:2, cooled at 10 K/ps", "note": "Over 7 values, with a standard error of about 13. In 5, the form is shallow in r²SCAN, and may ionise in a larger cell. In 2, the form lies over another that a wider search found at its site.", "r²SCAN": 86.0, "LAK": 76.0, "HSE06": 74.0}], "agreement": {"margin": 20.0, "all methods": {"on_each_member's_sign": {"agree": 5, "disagree": 0}, "on_each_pair's_order": {"agree": 3, "disagree": 0, "too_close_to_tell": 7}}, "LAK against r²SCAN": {"on_each_member's_sign": {"agree": 5, "disagree": 0}, "on_each_pair's_order": {"agree": 3, "disagree": 0, "too_close_to_tell": 7}, "mean_difference": -5.0, "mean_absolute_difference_as_percent_of_the_mean_size": 8.4, "mean_absolute_difference_in_changes_between_members_as_percent_of_their_mean_size": null}, "HSE06 against r²SCAN": {"on_each_member's_sign": {"agree": 5, "disagree": 0}, "on_each_pair's_order": {"agree": 4, "disagree": 0, "too_close_to_tell": 6}, "mean_difference": -7.2, "mean_absolute_difference_as_percent_of_the_mean_size": 12.0, "mean_absolute_difference_in_changes_between_members_as_percent_of_their_mean_size": null}}}, {"quantity": "the mean over a film of ⁶⁷Zn's isotropic coupling at the metal with the most spin at charge 0 (with one electron trapped on metals), in MHz", "methods_and_checks": ["Plane-wave PAW DFT in VASP 6.6.1, with the potentials In_d, Ga_d_GW, Zn, O and H, at 450 eV, in a periodic amorphous cell of about 72 metal atoms, made self-consistent at the one k-point (¼, ¼, ¼). Each run begins with a rough one in PBEsol, which in a charged cell gives a BRMIX warning, as it starts from neutral atoms. Every run is a single point at a structure that r²SCAN relaxed in our DFT code, in a cell that a learned potential had quenched. A defect's structure is a minimum from a search about one site. It needn't be the lowest there, nor its charge the stable one. The cell has one defect for about 100 O, and a uniform background cancels any charge. Its O are matched to the perfect film's by the least movement, which also names any vacant site, and a distance from the defect is from the nearest of that site and its H. r²SCAN and LAK are meta-GGAs, and HSE06 is a screened hybrid. A hyperfine coupling, as ESR or ENDOR sees it, is between the cell's one unpaired electron and a nucleus, with the atoms at rest, scalar relativity and no spin–orbit coupling. It has an isotropic (Fermi contact) part and a dipolar one, and its principal values include both. The core's polarisation is included for O, and left out for the metals. The nuclear g-factors are 5.586 for ¹H, −0.758 for ¹⁷O, 1.231 for ¹¹⁵In, 1.344 for ⁶⁹Ga and 0.350 for ⁶⁷Zn, from PySCF's table. An atom's spin is that within its own sphere, so the atoms' spins add up to less than one, and H's small sphere holds only about 37% of a neutral H atom's. The spread is the share of the atoms over which the spin lies, by the participation ratio of their spins' sizes. The pattern's standard deviation is that in field of all the ESR lines together, resolved splittings included, from the couplings of all the cell's In, Ga and H, taken as those isotopes, over all directions, at a g of 2 and in a much greater field. It isn't one line's width, and where one nucleus gives most of it, ESR may see separate lines. In, Ga and Zn count as bonded to O within 2.65, 2.35 and 2.5 Å, and to H within 2.45, 2.2 and 2.25, and H to O within 1.3. Such a form is almost never the stable one, and many sites have none. Of about 2,100, 99% lay over the mean of the two neighbouring charges in HSE06, and a neutral H atom by 1.7 to 3.2 eV. In eight small radicals in r²SCAN, each element's largest principal values were on average within 3% of those of PySCF with all electrons. In another, whose spin lies in a p orbital of O, r²SCAN's isotropic part there was 50% too large, and HSE06's 4%. At a Zn with spin in its d shell, the core's term that is left out can exceed the isotropic coupling. In six defects' cells in r²SCAN, four k-points moved the largest isotropic coupling by at most 3%, though in three the gap closed, so a larger cell, which wasn't tried, might not hold the electron so. LAK's and HSE06's values are at r²SCAN's structure, and would differ at their own. No second code has repeated a film. Against the largest principal values at ten nuclei, of interstitial Zn in ZnSe, H in CaF₂, muonium in MgO and the radicals ZnH, GaO and InO, HSE06's median miss was 5%, with eight within 30%, which passes our bars of 15% and three quarters. r²SCAN's was 5%, and LAK's 6%. But the only Ga and In among them, in GaO and InO, were 46 and 68% too small in HSE06, 30 and 44% in r²SCAN, and 10 and 12% in LAK. We found no measured coupling of a vacancy, or in a film. Sites with no such form, which can be most of them, give no value. Two sites that lead to one form count once, and a quantity is over those that have it in all its methods. The methods share their atoms, so they can agree on a difference that is only the sample's scatter."], "members": [{"member": "In:Ga:Zn = 0:1:2, cooled at 30 K/ps", "note": "Over 8 values, with a standard error of about 61. In 3, the form lies over another that a wider search found at its site. In 1, the form is shallow in r²SCAN, and may ionise in a larger cell. In 1, the form relaxes to another structure in HSE06."}, {"member": "In:Ga:Zn = 1:3:6, cooled at 10 K/ps", "note": "Over 8 values, with a standard error of about 26. In 5, the form is shallow in r²SCAN, and may ionise in a larger cell. In 2, the form lies over another that a wider search found at its site.", "r²SCAN": 335.0, "LAK": 339.0, "HSE06": 343.0}]}, {"quantity": "the mean over a film of ⁶⁹Ga's isotropic coupling at the metal with the most spin at charge 0 (with one electron trapped on metals), in MHz", "methods_and_checks": ["Plane-wave PAW DFT in VASP 6.6.1, with the potentials In_d, Ga_d_GW, Zn, O and H, at 450 eV, in a periodic amorphous cell of about 72 metal atoms, made self-consistent at the one k-point (¼, ¼, ¼). Each run begins with a rough one in PBEsol, which in a charged cell gives a BRMIX warning, as it starts from neutral atoms. Every run is a single point at a structure that r²SCAN relaxed in our DFT code, in a cell that a learned potential had quenched. A defect's structure is a minimum from a search about one site. It needn't be the lowest there, nor its charge the stable one. The cell has one defect for about 100 O, and a uniform background cancels any charge. Its O are matched to the perfect film's by the least movement, which also names any vacant site, and a distance from the defect is from the nearest of that site and its H. r²SCAN and LAK are meta-GGAs, and HSE06 is a screened hybrid. A hyperfine coupling, as ESR or ENDOR sees it, is between the cell's one unpaired electron and a nucleus, with the atoms at rest, scalar relativity and no spin–orbit coupling. It has an isotropic (Fermi contact) part and a dipolar one, and its principal values include both. The core's polarisation is included for O, and left out for the metals. The nuclear g-factors are 5.586 for ¹H, −0.758 for ¹⁷O, 1.231 for ¹¹⁵In, 1.344 for ⁶⁹Ga and 0.350 for ⁶⁷Zn, from PySCF's table. An atom's spin is that within its own sphere, so the atoms' spins add up to less than one, and H's small sphere holds only about 37% of a neutral H atom's. The spread is the share of the atoms over which the spin lies, by the participation ratio of their spins' sizes. The pattern's standard deviation is that in field of all the ESR lines together, resolved splittings included, from the couplings of all the cell's In, Ga and H, taken as those isotopes, over all directions, at a g of 2 and in a much greater field. It isn't one line's width, and where one nucleus gives most of it, ESR may see separate lines. In, Ga and Zn count as bonded to O within 2.65, 2.35 and 2.5 Å, and to H within 2.45, 2.2 and 2.25, and H to O within 1.3. Such a form is almost never the stable one, and many sites have none. Of about 2,100, 99% lay over the mean of the two neighbouring charges in HSE06, and a neutral H atom by 1.7 to 3.2 eV. In eight small radicals in r²SCAN, each element's largest principal values were on average within 3% of those of PySCF with all electrons. In another, whose spin lies in a p orbital of O, r²SCAN's isotropic part there was 50% too large, and HSE06's 4%. At a Zn with spin in its d shell, the core's term that is left out can exceed the isotropic coupling. In six defects' cells in r²SCAN, four k-points moved the largest isotropic coupling by at most 3%, though in three the gap closed, so a larger cell, which wasn't tried, might not hold the electron so. LAK's and HSE06's values are at r²SCAN's structure, and would differ at their own. No second code has repeated a film. Against the largest principal values at ten nuclei, of interstitial Zn in ZnSe, H in CaF₂, muonium in MgO and the radicals ZnH, GaO and InO, HSE06's median miss was 5%, with eight within 30%, which passes our bars of 15% and three quarters. r²SCAN's was 5%, and LAK's 6%. But the only Ga and In among them, in GaO and InO, were 46 and 68% too small in HSE06, 30 and 44% in r²SCAN, and 10 and 12% in LAK. We found no measured coupling of a vacancy, or in a film. Sites with no such form, which can be most of them, give no value. Two sites that lead to one form count once, and a quantity is over those that have it in all its methods. The methods share their atoms, so they can agree on a difference that is only the sample's scatter."], "members": [{"member": "In:Ga:Zn = 0:1:2, cooled at 30 K/ps", "note": "Over 16 values, with a standard error of about 167. In 9, the form is shallow in r²SCAN, and may ionise in a larger cell. In 7, the form lies over another that a wider search found at its site.", "r²SCAN": 2201.0, "LAK": 2315.0, "HSE06": 2318.0}, {"member": "In:Ga:Zn = 1:3:6, cooled at 10 K/ps", "note": "Over 16 values, with a standard error of about 191. In 4, the form is shallow in r²SCAN, and may ionise in a larger cell. In 5, the form lies over another that a wider search found at its site."}, {"member": "In:Ga:Zn = 1:1:2, cooled at 30 K/ps", "note": "Over 7 values, with a standard error of about 453. In 4, the form is a separate and much higher structure. In 1, the form is shallow in r²SCAN, and may ionise in a larger cell. In 1, the form lies over another that a wider search found at its site."}, {"member": "In:Ga:Zn = 2:1:2, cooled at 10 K/ps", "note": "Over 4 values, with a standard error of about 468. In 3, the form is shallow in r²SCAN, and may ionise in a larger cell. In 1, the form is a separate and much higher structure. In 1, the form lies over another that a wider search found at its site.", "r²SCAN": 2586.0, "LAK": 2819.0, "HSE06": 2731.0}]}, {"quantity": "the mean over a film of ¹¹⁵In's isotropic coupling at the metal with the most spin at charge 0 (with one electron trapped on metals), in MHz", "methods_and_checks": ["Plane-wave PAW DFT in VASP 6.6.1, with the potentials In_d, Ga_d_GW, Zn, O and H, at 450 eV, in a periodic amorphous cell of about 72 metal atoms, made self-consistent at the one k-point (¼, ¼, ¼). Each run begins with a rough one in PBEsol, which in a charged cell gives a BRMIX warning, as it starts from neutral atoms. Every run is a single point at a structure that r²SCAN relaxed in our DFT code, in a cell that a learned potential had quenched. A defect's structure is a minimum from a search about one site. It needn't be the lowest there, nor its charge the stable one. The cell has one defect for about 100 O, and a uniform background cancels any charge. Its O are matched to the perfect film's by the least movement, which also names any vacant site, and a distance from the defect is from the nearest of that site and its H. r²SCAN and LAK are meta-GGAs, and HSE06 is a screened hybrid. A hyperfine coupling, as ESR or ENDOR sees it, is between the cell's one unpaired electron and a nucleus, with the atoms at rest, scalar relativity and no spin–orbit coupling. It has an isotropic (Fermi contact) part and a dipolar one, and its principal values include both. The core's polarisation is included for O, and left out for the metals. The nuclear g-factors are 5.586 for ¹H, −0.758 for ¹⁷O, 1.231 for ¹¹⁵In, 1.344 for ⁶⁹Ga and 0.350 for ⁶⁷Zn, from PySCF's table. An atom's spin is that within its own sphere, so the atoms' spins add up to less than one, and H's small sphere holds only about 37% of a neutral H atom's. The spread is the share of the atoms over which the spin lies, by the participation ratio of their spins' sizes. The pattern's standard deviation is that in field of all the ESR lines together, resolved splittings included, from the couplings of all the cell's In, Ga and H, taken as those isotopes, over all directions, at a g of 2 and in a much greater field. It isn't one line's width, and where one nucleus gives most of it, ESR may see separate lines. In, Ga and Zn count as bonded to O within 2.65, 2.35 and 2.5 Å, and to H within 2.45, 2.2 and 2.25, and H to O within 1.3. Such a form is almost never the stable one, and many sites have none. Of about 2,100, 99% lay over the mean of the two neighbouring charges in HSE06, and a neutral H atom by 1.7 to 3.2 eV. In eight small radicals in r²SCAN, each element's largest principal values were on average within 3% of those of PySCF with all electrons. In another, whose spin lies in a p orbital of O, r²SCAN's isotropic part there was 50% too large, and HSE06's 4%. At a Zn with spin in its d shell, the core's term that is left out can exceed the isotropic coupling. In six defects' cells in r²SCAN, four k-points moved the largest isotropic coupling by at most 3%, though in three the gap closed, so a larger cell, which wasn't tried, might not hold the electron so. LAK's and HSE06's values are at r²SCAN's structure, and would differ at their own. No second code has repeated a film. Against the largest principal values at ten nuclei, of interstitial Zn in ZnSe, H in CaF₂, muonium in MgO and the radicals ZnH, GaO and InO, HSE06's median miss was 5%, with eight within 30%, which passes our bars of 15% and three quarters. r²SCAN's was 5%, and LAK's 6%. But the only Ga and In among them, in GaO and InO, were 46 and 68% too small in HSE06, 30 and 44% in r²SCAN, and 10 and 12% in LAK. We found no measured coupling of a vacancy, or in a film. Sites with no such form, which can be most of them, give no value. Two sites that lead to one form count once, and a quantity is over those that have it in all its methods. The methods share their atoms, so they can agree on a difference that is only the sample's scatter."], "members": [{"member": "In:Ga:Zn = 1:3:6, cooled at 10 K/ps", "note": "Over 4 values, with a standard error of about 542. In 4, the form is shallow in r²SCAN, and may ionise in a larger cell. In 1, the form lies over another that a wider search found at its site.", "r²SCAN": 5262.0, "LAK": 5531.0, "HSE06": 5868.0}, {"member": "In:Ga:Zn = 1:1:2, cooled at 30 K/ps", "note": "Over 12 values, with a standard error of about 427. In 4, the form lies over another that a wider search found at its site. In 7, the form is shallow in r²SCAN, and may ionise in a larger cell.", "r²SCAN": 4103.0, "LAK": 4304.0, "HSE06": 4431.0}, {"member": "In:Ga:Zn = 2:1:2, cooled at 10 K/ps", "note": "Over 8 values, with a standard error of about 668. In 3, the form is shallow in r²SCAN, and may ionise in a larger cell. In 2, the form lies over another that a wider search found at its site. In 1, the form is a separate and much higher structure.", "r²SCAN": 4352.0, "LAK": 4522.0, "HSE06": 4622.0}, {"member": "In:Ga:Zn = 3:1:2, cooled at 10 K/ps", "note": "Over 4 values, with a standard error of about 1158. In 4, the form is shallow in r²SCAN, and may ionise in a larger cell. In 1, the form lies over another that a wider search found at its site.", "r²SCAN": 5496.0, "LAK": 5882.0, "HSE06": 5997.0}], "agreement": {"margin": 1638.0, "all methods": {"on_each_member's_sign": {"agree": 4, "disagree": 0}, "on_each_pair's_order": {"agree": 0, "disagree": 0, "too_close_to_tell": 6}}, "LAK against r²SCAN": {"on_each_member's_sign": {"agree": 4, "disagree": 0}, "on_each_pair's_order": {"agree": 0, "disagree": 0, "too_close_to_tell": 6}, "mean_difference": 256.0, "mean_absolute_difference_as_percent_of_the_mean_size": 5.3, "mean_absolute_difference_in_changes_between_members_as_percent_of_their_mean_size": null}, "HSE06 against r²SCAN": {"on_each_member's_sign": {"agree": 4, "disagree": 0}, "on_each_pair's_order": {"agree": 0, "disagree": 0, "too_close_to_tell": 6}, "mean_difference": 426.0, "mean_absolute_difference_as_percent_of_the_mean_size": 8.9, "mean_absolute_difference_in_changes_between_members_as_percent_of_their_mean_size": null}}}]}